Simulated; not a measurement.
{"formula": "AgAlO2", "space_group": "R3m", "property": "Bader charges", "method": {"name": "r²SCAN, with Bader's analysis of the density", "program": "our DFT code", "known_error": "In our tests on over 100 crystals, our DFT code's and VASP's mean charges of an element differed by 0.01 e in the median, and by about 0.3 e at most, in perchlorates, where our DFT code's match a calculation with all the electrons."}, "notes": ["A Bader charge is not an oxidation state: in a salt it's usually smaller, and in an alloy it also counts how the atoms share the space.", "Our own script averages the atoms' charges, and gives any maximum of the density on a bond between two like atoms of a non-metal or metalloid to those atoms.", "The remaining notes are on the crystal's structure and ground state.", "r²SCAN puts Cu's and Ag's filled d levels too high, so such a compound's gap is typically 0.8 to 1.5 eV too narrow, and can close."], "structure": {"cell": {"a": 2.858, "c": 18.174}, "sites": [["Ag", "3a", 0, 0, 0], ["Al", "3a", 0, 0, 0.1627], ["O", "3a", 0, 0, 0.4405], ["O", "3a", 0, 0, 0.8809]], "relaxed_in": "r²SCAN", "starting_structure": "a calculated one from the Alexandria database"}, "values": {"mean_charges_e": {"Ag": 0.55, "Al": 2.58, "O": -1.57}, "mean_basin_volumes_Å3": {"Ag": 15.8, "Al": 3.2, "O": 11.9}}, "ground_state": {"method": "r²SCAN", "program": "our DFT code", "energy_above_hull_meV_per_atom": 80, "magnetic_order": "none"}, "notes_on_the_results": {"notes": ["The remaining notes are on the crystal's structure and ground state.", "The crystal lies 80 meV per atom above another structure of this formula, a measured one (COD 1509232) in space group P6_3/mmc."]}, "run_times": {"this_property": ["Our DFT code, r²SCAN single point with Bader charges (4 atoms, 968 k-points): 7 s on 4 vCPUs (AMD EPYC)."]}}